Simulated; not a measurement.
{"film": "amorphous In–Zn oxide (In:Zn = 1:1)", "defect": "one H in an oxygen vacancy", "method": "Plane-wave PAW DFT in VASP 6.6.1, with the potentials In_d, Ga_d_GW, Zn, O and H, at 450 eV, in a periodic amorphous cell of about 72 metal atoms, made self-consistent at the one k-point (¼, ¼, ¼). Each run begins with a rough one in PBEsol, which in a charged cell gives a BRMIX warning, as it starts from neutral atoms. Every run is a single point at a structure that r²SCAN relaxed in our DFT code, in a cell that a learned potential had quenched. A defect's structure is a minimum from a search about one site. It needn't be the lowest there, nor its charge the stable one. The cell has one defect for about 100 O, and a uniform background cancels any charge. Its O are matched to the perfect film's by the least movement, which also names any vacant site, and a distance from the defect is from the nearest of that site and its H. r²SCAN and LAK are meta-GGAs, and HSE06 is a screened hybrid. A quadrupole coupling, as NMR sees it, is C_Q = eQV_zz/h, where V_zz is the largest principal value in size of the electric field gradient at the nucleus, with the atoms at rest and no spin. η is that tensor's asymmetry, from 0 to 1, and near 1 the sign of C_Q means little. Q is 2.85783 for ²H, −25.58 for ¹⁷O, 772 for ¹¹⁵In, 107 for ⁷¹Ga and 122 for ⁶⁷Zn, in mb (Pyykkö, Mol. Phys. 116, 1328, 2018), the last good to 8%. The cores are frozen, so their polarisation is left out. The atoms described are any H, any hydroxyl's O, the nearest metal to any H on metal and, where electrons are trapped, the nearby metal or pair of metals whose spheres gain most s electrons in r²SCAN. Beside an H, those must also match the metals that hold the electrons in our DFT code. If that leaves no O or no metal, the most changed one is added, which is that within 4 Å whose 1s level the defect moves most, up or down. In, Ga and Zn count as bonded to O within 2.65, 2.35 and 2.5 Å, and to H within 2.45, 2.2 and 2.25, and H to O within 1.3.", "film's_making": "The film is modelled by 7 cubic, periodic and stoichiometric cells of 162 atoms, with no surface and no hydrogen of their own. A learned potential cooled each from a melt, at 10 K/ps from 1,900 to 700 K, at no pressure. 5 more of this film's cells were dropped for beginning to crystallise. r²SCAN relaxed the cells to zero pressure, though a cube keeps a shear stress of about 1 GPa, and aged them: it put a vacancy (neutral, and +2) or a proton at each O, or a hydride beside each metal atom, relaxed, undid that and relaxed again, and kept any form that was over 0.04 eV lower with no O–O or metal–metal bond. A wider search can still find lower ones. A sputtered or ALD film isn't made so, and its structure may differ.", "known_errors": "Against PySCF's r²SCAN with all electrons in 11 small molecules, the gradients at In, Ga and Zn were on average 10 to 12% too small with the usual potentials, and 2 to 4% with semicore ones, which free the next s and p shells. With either they were about 4% too small at O, and 3% too large at H. In four cells of amorphous InGaZnO₄, semicore potentials raised In's by 10%, Ga's by 9% and Zn's by 4%. No value here is corrected for that. In five defects' cells with the usual potentials, a cutoff of 600 eV or four k-points moved an element's in r²SCAN by under 1% on average. No larger cell was tried, and no second code has repeated a film.", "lab_check": "Against seven measured couplings of Zn, Ga and O in crystalline oxides and hydroxides, r²SCAN's median miss was 20%, which misses our bar of 15%, LAK's 20% and HSE06's 18%. r²SCAN's were 20 to 26% too small at three Ga, 43% at the one Zn, and up to 17% too large at three O. With semicore potentials, which we tried afterwards, its median miss was 18%. We found none at In or H, or in a film.", "series": "Quadrupole couplings: single H atoms in oxygen vacancies in amorphous In–Zn oxide (In:Zn = 1:1)", "cell": {"name": "cell 7, site 147", "atoms_with_no_defect": "In36 Zn36 O90", "side_Å": 12.81, "film's_density_g/cm³": 6.32}, "charge": "−1", "hydrogen_is": "H on metal", "metals_about_the_vacant_site_in_the_perfect_film": "InZn2", "atoms_within_4_Å_of_the_defect_or_described_below,_by_their_numbers_in_this_cell,_xyz_in_Å": "the vacant site: 0.61 0.49 -0.23; H 161: 0.00 0.00 0.00; Zn 52: -1.18 1.06 -0.30; Zn 37: 1.16 -0.88 -1.14; O 116: 2.32 0.75 -1.23; In 2: 2.22 1.52 0.69; O 141: -0.11 -2.24 -1.73; Zn 54: 0.13 -1.30 2.52; O 73: -0.87 2.83 -1.22; O 127: 1.83 -0.38 2.31; O 102: 0.98 2.14 2.21; Zn 65: -1.87 -1.25 -2.02; O 110: -2.40 0.57 -1.79; O 103: 2.87 -1.62 -0.28; O 129: -2.35 1.92 1.02; O 132: -1.05 0.13 3.10; Zn 56: -1.02 1.98 2.51; O 104: -0.74 -2.86 1.58; O 106: 2.46 3.35 -0.46; O 81: 2.03 -1.20 -3.04; O 99: -2.64 -2.40 -0.42; Zn 60: -1.35 1.92 -2.94; Zn 71: 3.15 2.32 -2.11; Zn 50: 0.56 4.13 -0.68; Zn 64: 3.73 -0.62 -1.81; Zn 38: 1.34 0.35 -3.90; In 13: -0.70 -3.71 -0.33; O 87: 4.10 1.14 1.50; In 0: 3.66 -1.20 1.73; In 21: 5.64 0.84 -0.08", "about_this_form": ["A wider search in r²SCAN has since found a lower form at this site and charge.", "In r²SCAN this form's highest filled level lies over the conduction edge or within 0.3 eV of it, so in a larger cell the band may take its electrons.", "Its H is bonded as at charge +1, and metals nearby trap the two further electrons. Except in Ga-rich films with no In, such forms nearly always lie over their site's form at +1 in HSE06, even with the Fermi level at the conduction edge."], "nuclei": [{"nucleus": "²H of atom 161", "is": "an H on metal", "neighbours_(and_how_many_O_each_metal_has)": "Zn at 1.62 Å (3 O), Zn at 1.85 Å (4 O); nearest O at 2.73 and 2.84 Å", "C_Q_MHz": {"r²SCAN": 0.062, "LAK": 0.064, "HSE06": 0.064}, "η": {"r²SCAN": 0.18, "LAK": 0.18, "HSE06": 0.19}}, {"nucleus": "¹⁷O of atom 127", "is": "the most changed O within 4 Å", "neighbours_(and_how_many_O_each_metal_has)": "Zn at 1.95 Å (4 O), Zn at 1.95 Å (4 O), In at 2.08 Å (6 O), In at 2.53 Å (5 O)", "from_the_defect_Å": 2.95, "in_the_perfect_film": "Zn at 1.92 Å (4 O), Zn at 1.92 Å (4 O), In at 2.07 Å (6 O)", "moved_from_there_Å": 0.33, "in_the_perfect_film_in_r²SCAN": {"C_Q_MHz": 4.35, "η": 0.38}, "C_Q_MHz": {"r²SCAN": 2.56, "LAK": 2.41, "HSE06": 2.63}, "η": {"r²SCAN": 0.57, "LAK": 0.51, "HSE06": 0.64}}, {"nucleus": "⁶⁷Zn of atom 52", "is": "the nearest metal to an H on metal", "neighbours": "O at 1.95, 1.98 and 2.02 Å; H at 1.62 Å; nearest metal Zn at 2.78 Å", "from_the_defect_Å": 1.62, "in_the_perfect_film": "O at 1.88, 1.95, 1.99 and 2.04 Å; nearest metal Zn at 2.73 Å", "moved_from_there_Å": 0.14, "in_the_perfect_film_in_r²SCAN": {"C_Q_MHz": -19.6, "η": 0.76}, "C_Q_MHz": {"r²SCAN": -15.1, "LAK": -15.5, "HSE06": -15.9}, "η": {"r²SCAN": 0.96, "LAK": 0.96, "HSE06": 0.94}}, {"nucleus": "¹¹⁵In of atom 21", "is": "a metal with a share of the trapped electrons", "neighbours": "O at 2.08, 2.18 and 2.22 Å; nearest metal Zn at 2.97 Å", "from_the_defect_Å": 5.04, "in_the_perfect_film": "O at 2.04, 2.12, 2.18, 2.26 and 2.34 Å; nearest metal Zn at 3.23 Å", "moved_from_there_Å": 0.72, "s_electrons_gained_in_r²SCAN": 0.19, "in_the_perfect_film_in_r²SCAN": {"C_Q_MHz": -347, "η": 0.43}, "C_Q_MHz": {"r²SCAN": 268, "LAK": 273, "HSE06": 292}, "η": {"r²SCAN": 0.96, "LAK": 0.97, "HSE06": 0.98}}], "other_atoms_within_4_Å": {"columns": "the atom (and its neighbours), its distance from the defect in Å, C_Q in MHz in the perfect film in r²SCAN, the same here in r²SCAN, LAK and HSE06, and η here in r²SCAN", "rows": ["Zn 37 (4 O and 1 H, was 4 O) 1.74 25.6 -23.1 -23.4 -23.8 0.57", "O 116 (InZn3, was In2Zn2) 1.99 2.55 3.74 3.53 4.00 0.78", "In 2 (5 O) 2.11 -182 249 248 263 0.90", "O 141 (In2Zn2) 2.84 0.96 -1.23 -1.20 -1.29 0.38", "Zn 54 (4 O) 2.84 20.4 16.4 16.8 17.0 0.34", "O 73 (InZn3) 2.95 2.60 -2.14 -2.04 -2.14 0.53", "O 102 (InZn3) 2.96 -1.01 -2.23 -2.09 -2.35 0.61", "Zn 65 (4 O) 3.02 25.0 26.1 26.4 26.4 0.60", "O 110 (Zn4) 3.04 -2.15 2.03 1.90 2.09 0.96", "O 103 (In2Zn2) 3.09 -1.03 -0.88 -0.87 -0.88 0.38", "O 129 (InZn3) 3.20 2.19 2.00 -1.91 2.10 0.95", "O 132 (InZn2) 3.27 4.82 4.83 4.47 5.06 0.18", "Zn 56 (4 O) 3.35 27.7 26.2 26.6 26.5 0.63", "O 104 (In2Zn2) 3.35 -2.71 -2.56 -2.36 -2.68 0.71", "O 106 (In2Zn2) 3.41 -1.08 -1.00 -0.99 -1.06 0.86", "O 81 (InZn3) 3.58 -2.66 -2.70 -2.56 -2.89 0.66", "O 99 (In3Zn) 3.59 -3.30 -3.34 -3.10 -3.52 0.53", "Zn 60 (4 O) 3.64 -22.4 -20.3 -20.5 -21.1 0.94", "Zn 71 (4 O) 3.65 21.6 27.3 27.7 27.3 0.38", "Zn 50 (4 O) 3.66 -15.5 -14.4 -14.7 -14.9 0.32", "Zn 64 (4 O) 3.66 26.2 -20.5 -20.6 -21.1 0.24", "Zn 38 (4 O) 3.74 24.7 26.0 26.6 26.7 0.81", "In 13 (5 O) 3.79 -176 -150 -149 -157 0.36", "O 87 (In3Zn) 3.94 -2.39 1.40 -1.29 1.50 0.84", "In 0 (6 O) 4.00 170 -157 -157 -166 0.95"]}, "run_times": ["r²SCAN ground state, with core levels and field gradients, in VASP, 2 runs (162 atoms): 718 to 746 s each on 16 vCPUs (AMD EPYC, Intel Xeon).", "LAK ground state, with core levels and field gradients, in VASP (162 atoms): 771 s on 16 vCPUs (AMD EPYC).", "HSE06 ground state, with core levels and field gradients, in VASP (162 atoms): 3,024 s on 16 vCPUs (AMD EPYC)."]}